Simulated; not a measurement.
{"formula": "BaSn5Te6", "space_group": "C2/m", "property": "Mössbauer parameters", "of": {"nucleus": "119Sn"}, "method": {"name": "r²SCAN+rVV10", "program": "dft", "known_error": "In our tests its isomer shifts missed 27 measured ones by 0.12 mm/s on average, and its splittings were typically a quarter off, and too large for tin(II)."}, "notes": ["The parameters are for atoms at rest. Velocities are for the γ ray of 23.87 keV. The splitting has the sign of eQVzz, for the excited level's tabulated quadrupole moment Q of −132 mb (Stone, IAEA, INDC(NDS)-0833, 2021). A site's number counts its element's sites in the structure's order.", "The isomer shift is against CaSnO₃ or SnO₂, from the density at the nucleus by a straight line that is fitted to the measured shifts of 27 sites. How well it ranks similar crystals hasn't been tested.", "Spin–orbit coupling is left out, which can move the gradients at and beside Sn and Te. In our tests it moved some heavy elements' by next to nothing, and Bi's in Bi₂Se₃ by over half.", "The remaining notes are on the crystal's structure and ground state.", "Without spin–orbit coupling, a narrow gap in r²SCAN+rVV10 of a compound of Sb, Te, Hg or Tl can be too wide as well as too narrow.", "With spin–orbit coupling a gap in r²SCAN+rVV10 is usually too narrow, so it needn't be nearer the real one than the gap without."], "values": {"sites": {"Sn1": {"isomer_shift_mm_per_s": 3.63, "quadrupole_splitting_mm_per_s": 0.14, "Vzz_1e21_V_per_m2": -1.5, "asymmetry": 0.8, "Vzz_axis": "towards a neighbouring Te"}, "Sn2": {"isomer_shift_mm_per_s": 3.57, "quadrupole_splitting_mm_per_s": -0.11, "Vzz_1e21_V_per_m2": 1.27, "asymmetry": 0.23, "Vzz_axis": "at 80° to its shortest bond (to Te)"}, "Sn3": {"isomer_shift_mm_per_s": 3.62, "quadrupole_splitting_mm_per_s": -0.11, "Vzz_1e21_V_per_m2": 1.33, "asymmetry": 0.34, "Vzz_axis": "at 81° to its shortest bond (to Te)"}}, "mean_isomer_shift_mm_per_s": 3.6}, "structure": {"cell": {"a": 7.958, "b": 13.688, "c": 7.897, "beta": 109.41}, "sites": [["Ba", "2a", 0, 0, 0], ["Sn", "2d", 0, 0.5, 0.5], ["Sn", "4g", 0, 0.3349, 0], ["Sn", "4h", 0, 0.1647, 0.5], ["Te", "4i", 0.267, 0, 0.747], ["Te", "8j", 0.2378, 0.3254, 0.7396]], "relaxed_in": "r²SCAN+rVV10", "starting_structure": "a calculated one from the Alexandria database"}, "ground_state": {"method": "r²SCAN+rVV10", "program": "dft", "energy_above_hull_meV_per_atom": 41, "magnetic_order": "none"}, "notes_on_the_results": {"notes": ["By Löwdin's projections, Sn1's valence shell holds 1.90 s and 1.90 p electrons, of which the p orbital along the axis of Vzz holds 0.63 electrons, and the two across it 0.63 each on average; Sn2's valence shell holds 1.89 s and 1.91 p electrons, of which the p orbital along the axis of Vzz holds 0.63 electrons, and the two across it 0.64 each on average; Sn3's valence shell holds 1.90 s and 1.89 p electrons, of which the p orbital along the axis of Vzz holds 0.63 electrons, and the two across it 0.63 each on average. These counts move charge from anions to cations, so they compare only between sites with like neighbours, and to about 0.03 electron. In our tests an imbalance of under 0.2 electron followed the gradient poorly. In a few test crystals an s electron was worth about +3.6 mm/s of shift, and a p electron −0.4."]}, "run_times": {"this_property": ["r²SCAN+rVV10 single point with electric field gradients (12 atoms, 96 k-points): 14 s on 16 vCPUs (AMD EPYC).", "r²SCAN+rVV10 single point (12 atoms, 96 k-points): 19 s on 16 vCPUs (AMD EPYC).", "Together these used 8.8 vCPU-minutes."]}}